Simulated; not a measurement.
{"formula": "SrCuScSe3", "space_group": "P2_1/m", "property": "point defect", "of": {"defect": "Ni on Sc's site"}, "method": {"name": "DD-RSH-CAM supercell at one k-point, with the atoms held where r²SCAN left them after a search in PBEsol, and corrected for its size", "program": "VASP 6.6.1, with our DFT code for the band gap and the permittivities, and pydefect 0.10.1 for the correction", "known_error": "Only four levels of V to Ni in semiconductors were checked, which were 0.5 eV from measured ones on average and up to 1.2."}, "notes": ["Charges from +3 to −3 were calculated, in a supercell of 48 atoms whose images lie 10.4 Å apart. There, at one mean-value k-point, away from Γ, VASP relaxed 36 defect structures with PBEsol, and then, with r²SCAN, the best at each charge that the defect held. A relaxation stops, often at its first step in the second functional, once it is predicted to gain under 4 meV more in the first or 8 meV in the second, and that gain is counted. One that runs out of steps may have up to 50 meV left. The size correction (after Kumagai and Oba) uses a static permittivity of 12.4 to 18.1 by axis.", "VASP then ran DD-RSH-CAM on six of the defect's structures and on the perfect cell, with the atoms held. Those are the states that were stable in r²SCAN or might become so, with any other spin that lay lowest in PBEsol but that neither of the two could hold, and the hybrid hasn't tested any other charge. The valence-band top is the perfect cell's highest level, moved by r²SCAN's step from its k-point to the true top, and the gap of 1.8 eV is DD-RSH-CAM's by our DFT code. DD-RSH-CAM's share of exact exchange falls from 100% at short range to 14% at long range, which is the inverse of the crystal's electronic permittivity, and is half way between at 0.4 Å. In our tests DD-RSH-CAM gives Cu₂O its measured gap, but makes those of CuCl, CuBr and CuI 0.5 to 0.8 eV too wide.", "Where Ni has a partly filled d or f shell, its levels are less sure, since its structures and spins come from semilocal functionals, and a hybrid too can misplace such a shell.", "Only the nearest neighbours are listed, so longer bonds may be left out.", "The remaining notes are on the crystal's structure and ground state.", "r²SCAN puts Cu's and Ag's filled d levels too high, so such a compound's gap is typically 0.6 to 1.1 eV too narrow, and can close."], "caution": "Some of these results are doubtful; see the notes after them.", "structure": {"cell": {"a": 8.25, "b": 3.975, "c": 8.936, "beta": 105.5}, "sites": [["Sr", "2e", 0.1986, 0.25, 0.2465], ["Cu", "2e", 0.0796, 0.25, 0.5853], ["Sc", "2e", 0.676, 0.25, 0.1618], ["Se", "2e", 0.1067, 0.25, 0.8649], ["Se", "2e", 0.5533, 0.25, 0.8432], ["Se", "2e", 0.7656, 0.25, 0.4726]], "relaxed_in": "r²SCAN", "starting_structure": "a calculated one from the Open Quantum Materials Database"}, "values": {"host_band_gap_eV": 1.79, "stable_charges": [0, -1], "transition_levels": [{"charges": "0/-1", "above_valence_band_eV": null, "below_conduction_band_eV": null}]}, "ground_state": {"method": "r²SCAN", "program": "our DFT code", "energy_above_hull_meV_per_atom": 6, "magnetic_order": "none"}, "notes_on_the_results": {"notes": ["A carrier that is widely spread in r²SCAN isn't shown to be localised in the hybrid. In so small a cell its exchange with itself and the size correction then make its level too deep, so that isn't settled. In our tests such acceptors came out 0.15 to 0.35 eV deeper than measured.", "As the Fermi level rises through the gap, the defect's charge goes from 0 to −1. (0/−1) isn't settled, and came out 0.22 eV above the valence-band top and 1.56 eV below the conduction-band bottom. No positive state was found to be stable in the gap.", "Counting from the valence-band top, the study from r²SCAN's energies, in HSE06's gap of 1.3 eV, has (0/−1) not settled.", "At a charge of −1, with two unpaired electrons and 94% of the atoms' spin on one Ni, it has 6 Se at 2.57 to 2.76 Å, where Sc had 6 Se at 2.68 to 2.75 Å. At a charge of 0, with three unpaired electrons and 64% of the atoms' spin on one Ni, it has 6 Se at 2.57 to 2.75 Å, where Sc had 6 Se at 2.68 to 2.75 Å.", "The remaining notes are on the crystal's structure and ground state.", "The crystal lies 6 meV per atom above another structure of this formula, one from OQMD in space group Cmcm."]}, "run_times": {"this_property": ["Our DFT code, r²SCAN DFPT permittivity and Born charges with their ground state (12 atoms, 144 k-points, further k-points of its own for the field's response): 3.0 min on 16 vCPUs (Intel Xeon).", "Our DFT code, RPA@r²SCAN dielectric matrix at one q-point with its ground state (12 atoms, 2 k-points, 1,178 empty bands, 150 eV screening cutoff): 46 s on 16 vCPUs (Intel Xeon).", "Our DFT code, DD-RSH-CAM single point (12 atoms, 48 k-points): 3.4 min on 16 vCPUs (Intel Xeon).", "Our DFT code, DD-RSH-CAM's screened stand-in single point with band energies (12 atoms, 48 k-points, bands at 1 k-point): 2.3 min on 16 vCPUs (Intel Xeon).", "Our DFT code, r²SCAN single point (12 atoms, 36 k-points): 12 s on 4 vCPUs (AMD EPYC).", "Our DFT code, HSE06 single point with band energies (12 atoms, 48 k-points, bands at 1 k-point): 1.7 min on 16 vCPUs (AMD EPYC).", "Our DFT code, r²SCAN single point with band energies (12 atoms, 72 k-points, bands at 4 k-points): 20 s on 4 vCPUs (AMD EPYC).", "Our DFT code, r²SCAN DFPT Γ-point phonons, permittivity and Born charges with their ground state (12 atoms, 144 k-points, further k-points of its own for the field's response): 2.5 min on 16 vCPUs (AMD EPYC).", "pydefect, finite-size charge corrections, 42 runs: 2 to 3 s each on 4 vCPUs, summing to 1.9 min.", "Its runs, timed or not, include those on the perfect crystal, and the semilocal search for the defect's structures."]}}